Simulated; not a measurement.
{"formula": "HfTiMn2", "space_group": "P4/mmm", "property": "relaxed structure and formation energy", "method": {"name": "r²SCAN", "program": "dft", "known_error": "On magnetic metals in our tests, it missed measured formation enthalpies by 0.08 eV per atom and volumes by 2% on average. Its competing phases and elements may have used any of our builds. Put on one zero, their energies agreed within 0.13 meV per atom in nine of ten, but about one magnetic run in fifty ended in another state."}, "notes": ["A learned potential took the relaxation's first steps, and DFT finished it. No distortion of lower symmetry was looked for, except any that an order of spins or orbitals brings, so the crystal may be unstable against one.", "The values with spin–orbit coupling rest on a further run, with no atom moved and the spins started along c. All the others leave it out.", "The hull is built from a list of measured and predicted phases of these elements, in the same method. Most of those were relaxed by a learned potential and then loosely by DFT, which in a few left the potential's cell as it was.", "In our tests the cohesive energies of 22 transition metals missed by 0.4 eV per atom on average, and a compound carries its elements' errors in proportion.", "The states at the Fermi level are averaged over about 0.1 eV.", "The formation energy is relative to hcp Hf, ω-Ti (lower in r²SCAN than its usual form) and antiferromagnetic δ-Mn (lower in r²SCAN than its usual form).", "Our list of phases has no other structure of this formula, so none was compared.", "r²SCAN can give a metal moments that are too large, or that the real one lacks, and can choose the wrong order.", "r²SCAN's large moments on Mn made several metals' volumes over 5% too large in our tests."], "structure": {"cell": {"a": 3.193, "c": 6.416}, "sites": [["Hf", "1a", 0, 0, 0], ["Ti", "1b", 0, 0, 0.5], ["Mn", "2h", 0.5, 0.5, 0.2771]], "relaxed_in": "r²SCAN", "before_relaxation": {"source": "a calculated one from the Alexandria database", "space_group": "P4/mmm", "cell": {"a": 3.087, "c": 6.17}, "sites": [["Hf", "1a", 0, 0, 0], ["Ti", "1b", 0, 0, 0.5], ["Mn", "2h", 0.5, 0.5, 0.2662]]}}, "values": {"formation_energy_eV_per_atom": -0.066, "energy_above_hull_meV_per_atom": 78, "cohesive_energy_eV_per_atom": 4.44, "band_gap_eV": 0.0, "states_at_fermi_level_per_eV_per_atom": 1.12, "unenhanced_sommerfeld_coefficient_mJ_per_K2_per_mol_of_atoms": 2.64, "density_g_per_cm3": 8.53, "volume_Å3_per_atom": 16.35, "magnetic_order": "ferrimagnetic", "kind_of_order_is_decided_in_this_method": true, "net_moment_μB_per_formula_unit": 3.79, "formation_energy_with_spin_orbit_eV_per_atom": -0.072, "band_gap_with_spin_orbit_eV": 0.0, "states_at_fermi_level_with_spin_orbit_per_eV_per_atom": 1.14, "dimensions_of_bonding": 3, "is_polar": false, "nearest_neighbours_Å": {"Ti–Mn": 2.67, "Hf–Mn": 2.87}, "neighbours": {"Hf": "8 Mn at 2.87 Å, 4 Hf at 3.19 Å and 2 Ti at 3.21 Å", "Ti": "8 Mn at 2.67 Å, 4 Ti at 3.19 Å and 2 Hf at 3.21 Å", "Mn": "4 Ti at 2.67 Å, 5 Mn (1 at 2.86 and 4 at 3.19 Å) and 4 Hf at 2.87 Å"}, "lowest_mixture_of_other_formulas": [{"formula": "HfMn2", "space_group": "P6_3/mmc", "share_of_atoms": 0.75, "formation_energy_eV_per_atom": -0.192, "structure_is_from": "the Materials Project"}, {"formula": "Ti", "share_of_atoms": 0.25}], "energy_above_that_mixture_meV_per_atom": 78}, "run_times": {"relaxation_and_ground_state": ["The learned potential PET-OMat, first guess at the structure, which DFT may not use (4 atoms): 8 s on 4 vCPUs (AMD EPYC).", "r²SCAN single point (4 atoms, 144 k-points, spin-polarised): 29 s on 4 vCPUs (AMD EPYC).", "r²SCAN relaxation (4 atoms, 648 k-points, spin-polarised, 12 steps): 22 s on 4 vCPUs (AMD EPYC).", "r²SCAN relaxation, 5 runs (spin-polarised): from 12 s (8 atoms, 256 k-points, 8 steps) to 29 s (4 atoms, 3,468 k-points, 6 steps) on 16 vCPUs, summing to 94 s.", "r²SCAN single point, 14 runs (spin-polarised, light settings): from 5 s (4 atoms, 648 k-points) to 37 s (8 atoms, 400 k-points) on 4 vCPUs (AMD EPYC), summing to 3.6 min.", "r²SCAN single point, 3 runs (8 atoms, spin-polarised): from 13 s (360 k-points, light settings) to 33 s (1,734 k-points) on 16 vCPUs, summing to 65 s.", "r²SCAN single point with band energies (4 atoms, 3,468 k-points, bands at 306 k-points, spin-polarised): 15 s on 16 vCPUs (AMD EPYC).", "r²SCAN single point with density of states (4 atoms, 2,250 k-points, spin-polarised): 29 s on 4 vCPUs (AMD EPYC).", "r²SCAN+SOC single point with density of states (4 atoms, 2,250 k-points): 26 s on 16 vCPUs (AMD EPYC).", "Together these used 74 vCPU-minutes."]}}